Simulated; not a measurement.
{"formula": "BaS", "space_group": "Fm-3m", "property": "relaxed structure and ground state", "method": {"name": "PBEsol", "program": "dft", "in_general": "The crystal is relaxed with density functional theory in a plane-wave PAW code, using PBEsol, a GGA functional, with spin. DFT starts from a learned potential's guess (PET-MAD or PET-OMat) where that lies near the starting structure, and from the starting structure too where the guess goes far. A few collinear magnetic orders are tried wherever a moment survives, and the relaxation keeps the starting symmetry unless such an order lowers it. All this is at 0 K, for perfectly ordered crystals, without zero-point energy, spin–orbit coupling, a Hubbard U or long-range dispersion forces."}, "values": {"volume_Å3_per_atom": 31.74, "density_g_per_cm3": 4.43, "formation_energy_eV_per_atom": -2.148, "band_gap_eV": 2.04, "least_direct_gap_eV": 2.13, "magnetic_order": "none"}, "structure": {"cell": {"a": 6.332}, "sites": [["Ba", "4a", 0, 0, 0], ["S", "4b", 0.5, 0.5, 0.5]], "relaxed_in": "PBEsol", "starting_structure": "a measured one from the Crystallography Open Database", "before_relaxation": {"space_group": "Fm-3m", "cell": {"a": 6.388}, "sites": [["Ba", "4a", 0, 0, 0], ["S", "4b", 0.5, 0.5, 0.5]]}}, "measured": ["Measured at an unlisted temperature: a = 6.388 Å (Wyckoff, Crystal Structures, volume 1, 1963; COD 9008600). The relaxed volume is 2.6% smaller."], "notes_on_the_results": {"notes": ["Relaxed BaS: space group Fm-3m, 2 atoms in the primitive cell, 31.74 Å³ per atom, 4.43 g/cm³", "Neighbours: Ba has 6 S at 3.17 Å [BaS₆ octahedron]. S has 6 Ba at 3.17 Å.", "Formation energy: −2.148 eV per atom, from bcc Ba (space group Im-3m) and orthorhombic S₈ (space group Fddd).", "Magnetism: no moments survive from a start with parallel spins.", "Band gap (PBEsol): 2.04 eV, indirect, from Γ to X. The least direct gap is 2.13 eV, at X."]}, "run_times": {"this_calculation": ["PBEsol single point, 2 runs (2 atoms): 1 s (9×9×9 k-mesh) and 3 s (5×5×5 k-mesh, spin-polarised) on 4 vCPUs (Intel Xeon).", "PBEsol relaxation (2 atoms, 5×5×5 k-mesh, 5 steps): 6 s on 4 vCPUs (Intel Xeon).", "PBEsol single point with band energies, 3 runs (2 atoms, 5×5×5 k-mesh): from 1 s (bands at 12 k-points) to 3 s (bands at 6 k-points) on 4 vCPUs (Intel Xeon), summing to 7 s.", "Together these used 68 vCPU-seconds."]}}